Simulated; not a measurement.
{"formula": "NiGe", "space_group": "Pnma", "property": "dilute substitutional solute", "of": {"solute": "Co"}, "method": {"name": "r²SCAN supercell, relaxed in a fixed cell and corrected for its strain", "program": "dft", "known_error": "In pure non-magnetic metals, plain r²SCAN missed 22 measured heats of solution by 0.13 eV on average and up to 0.5, 32 changes of volume by 0.6 Å³ and up to 3.8, with transition metals' the worst, and 18 bindings with a vacancy by 0.07 eV and up to 0.2, and all three heats at saturation were 0.3 to 0.7 eV too high; no compound was checked."}, "notes": ["One atom of Co took the place of one of Ni or Ge in a supercell of 64 atoms that repeats every 10.5 Å, and the atoms were relaxed in the fixed cell. Each of two unlike sites was calculated.", "No site between the atoms was calculated. Each relaxation kept its starting symmetry, so a lower form with less would have been missed. Zero-point motion and the entropy of vibrations are left out."], "structure": {"cell": {"a": 5.317, "b": 3.443, "c": 5.807}, "sites": [["Ni", "4c", 0.0049, 0.25, 0.1924], ["Ge", "4c", 0.1906, 0.25, 0.5857]], "relaxed_in": "r²SCAN", "starting_structure": "a measured one from the Crystallography Open Database"}, "values": {"replaces": "Ni", "heat_of_solution_from_its_element_eV": -0.26, "chemical_potential_of_the_replaced_atom_for_that_heat_from_its_element_eV": -0.53, "heat_of_solution_at_saturation_eV": -0.05, "change_of_volume_Å3_per_solute_atom": -1.4}, "ground_state": {"method": "r²SCAN", "program": "dft", "energy_above_hull_meV_per_atom": 0, "magnetic_order": "none"}, "notes_on_the_results": {"notes": ["Its heat of solution on Ni is −0.26 eV, counted from ferromagnetic fcc Co (space group Fm-3m, lower in r²SCAN than its usual form), so dissolving it gives off heat. That is for the growth of the host that favours the solute most, with a chemical potential, counted from the element at 0 K, of −0.53 eV for Ni, in equilibrium with elemental Ge. It would be 1.31 eV on Ge, in the growth that favours each. At saturation the heat on Ni is −0.05 eV, with chemical potentials, counted from the elements at 0 K, of −0.21 eV for Co and −0.53 eV for Ni, in equilibrium with solid CoGe (structure by analogy). With little or no cost even then, it may dissolve far beyond the dilute limit, or form a compound that isn't listed. r²SCAN puts the magnetic metal Co too low in energy beside many of its compounds, so a heat that is counted from it may be some tenths of an eV too high, above all where the solute loses its moment.", "Relaxing moves the nearest atoms: 6 Ge by 0.03 Å inwards on average; 2 Ni by under 0.01 Å on average. By the cell's stress and the host's bulk modulus, each atom of Co would shrink the crystal by 1.4 Å³, or 10% of a mean atom's volume. The Co has next to no moment."]}, "run_times": {"this_property": ["Choice of a supercell: 3 s on 16 vCPUs (Intel Xeon).", "r²SCAN single point, 6 runs: from 8 s (8 atoms, 1,536 k-points) to 4.5 min (64 atoms, 192 k-points) on 16 vCPUs (AMD EPYC), summing to 12 min.", "r²SCAN single point (64 atoms, 192 k-points, spin-polarised): 8.1 min on 32 vCPUs (AMD EPYC).", "r²SCAN relaxation in a fixed cell, 5 runs (64 atoms, 3×3×3 k-mesh): from 73 s (4 steps) to 5.9 min (spin-polarised, 6 steps) on 16 vCPUs (AMD EPYC), summing to 12 min.", "Together these used 11 vCPU-hours.", "Its runs, timed or not, include those on the perfect crystal, but not any shared ones behind its elements' energies and its competing phases."]}}